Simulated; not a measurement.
{"formula": "RbLiMoO4", "space_group": "Cc", "property": "band gap under pressure", "method": {"name": "r²SCAN, from cells of slightly less and more volume with the shape and atoms relaxed, at 0 K", "program": "dft", "known_error": "In our tests of r²SCAN on nine mostly stiff crystals without moments, the gap's dE/d ln V was on average 1.0 eV from the measured one and its dE/dP 7 meV per GPa, though a soft crystal's error per GPa can be many times that."}, "notes": ["The remaining notes are on the crystal's structure and ground state.", "In a wide-gap oxide of Ti, V, Nb, Ta, Mo or W, the gap in r²SCAN is typically 0 to 15% below the measured edge of absorption, by our tests."], "caution": "Some of these results are doubtful; see the notes after them.", "values": {"gap_slope_with_pressure_meV_per_GPa": 36.1, "gap_slope_with_log_volume_eV": -0.83, "least_direct_gap_slope_with_log_volume_eV": -0.61, "hydrostatic_bulk_modulus_GPa": 23.0}, "structure": {"cell": {"a": 9.717, "b": 5.668, "c": 10.034, "beta": 111.07}, "sites": [["Rb", "4a", 0, 0.2187, 0], ["Li", "4a", 0.1194, 0.2407, 0.3708], ["Mo", "4a", 0.2444, 0.2499, 0.7468], ["O", "4a", 0.1152, 0.0594, 0.7783], ["O", "4a", 0.2022, 0.4546, 0.2739], ["O", "4a", 0.236, 0.2118, 0.5693], ["O", "4a", 0.4243, 0.1851, 0.8661]], "relaxed_in": "r²SCAN", "starting_structure": "a calculated one from the Materials Project"}, "ground_state": {"method": "r²SCAN", "program": "dft", "energy_above_hull_meV_per_atom": 0, "band_gap_eV": 5.04, "magnetic_order": "none"}, "notes_on_the_results": {"notes": ["With 2% less and more volume (steps of 0.02 in ln V), and the shape and atoms relaxed, the pressure changes by +0.48 and −0.44 GPa, which is a bulk modulus of 23.0 GPa. Each 1% of volume changes a by 0.40%, b by 0.33% and c by 0.22%, and the angles too.", "The r²SCAN gap changes by +13 meV when squeezed and by −20 meV when stretched, so dE/d ln V is −0.83 eV and dE/dP is 36.1 meV per GPa.", "The least direct gap changes by +12 meV when squeezed and by −12 meV when stretched, so its dE/d ln V is −0.61 eV and its dE/dP is 26.6 meV per GPa.", "A slope of under 1 eV in the volume is within the method's error, so even its sign is unsure."]}, "run_times": {"this_property": ["r²SCAN relaxation in a fixed cell, 5 runs (14 atoms, 160 k-points): from 42 s (4 steps) to 80 s (5 steps) on 4 vCPUs, summing to 5.3 min.", "r²SCAN relaxation in a fixed cell, 2 runs (14 atoms, 160 k-points, 2 steps): 15 to 17 s each on 16 vCPUs (AMD EPYC).", "r²SCAN single point with band energies, 3 runs (14 atoms, 32 k-points): from 10 s (bands at 60 k-points) to 11 s (bands at 59 k-points) on 16 vCPUs (AMD EPYC), summing to 31 s.", "Together these used 38 vCPU-minutes."]}}